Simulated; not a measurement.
{"material": "amorphous Si₀.₆Ho₀.₄O₁.₈ on monolayer MoTe₂", "family": "amorphous insulators on monolayer channels", "design": {"channel": "MoTe2", "host": "Si", "guest": "Ho", "share": 0.4, "nitrogen": 0}, "what": "one cell of amorphous Si₀.₆Ho₀.₄O₁.₈", "formula": "Ho16O72Si24", "method": "Quenched from the melt with the learned potential PET-MAD, which also gave the vibrations, and relaxed with its cell in r²SCAN (our DFT code). The gap with vibrations is from one snapshot, so its difference from the gap at rest is noisy. A gap is at Γ. It passes over one filled level for every 20 anions, and up to as many empty ones that are spread over fewer than ten atoms. The optical permittivity is from r²SCAN in VASP.", "check_against_measurements": {"summary": "This method failed its check, against 20 barriers for holes by photoemission on MoS₂ and WS₂ of one or more layers. A change of insulator was 1.31 eV off (root mean square), where 0.5 was allowed and predicting no change gives 1.28. The values were 1.0 eV off, and the worst, one each of TiO₂ and ZnO, 2.5 eV. Three changes of channel on silica were 0.95 eV off, against 0.57. Six conduction edges by internal photoemission were from 0.4 eV too low to 1.4 eV too high. These figures are from before hydrogen was tethered to the anions in the melt. The channel's gap, which the barrier for electrons subtracts, is unchecked, as are the density, the permittivity and the bonds.", "properties": {}}, "known_limit": "Where our DFT code holds a lanthanide's 4f shell in the core, it uses pslibrary's PAW files with an added f projector. That projector was set by agreement with VASP, so a repeat in VASP isn't wholly independent.", "caveats": ["The learned potential treated Ho as Y. DFT has Ho with its 4f shell in the core, so the edges leave out any 4f levels.", "By our own rule, a cell is partly crystallised if its cations' strongest Bragg peak is over half a perfect crystal's. Glassy ones have 0.15 to 0.4 of it, and some lie between.", "The hybrid's gaps of these glasses can miss those of real films by about 2 eV either way. Silica's is 9.9 eV against a measured 8.9 (Afanas'ev and Stesmans, 2000)."], "quench_ps": 13.8, "partly_crystallised": false, "density_g_cm3": 4.622, "optical_permittivity_zz": 2.638, "gap_ev": {"r2scan": 5.062, "hse06": 6.124, "dielectric_dependent_pbe0": 8.124, "dielectric_dependent_pbe0_with_vibrations": 7.885}, "cations": {"Ho": {"anions_around": 6.562, "median_bond_angstrom": 2.303}, "Si": {"anions_around": 4.042, "median_bond_angstrom": 1.629}}, "largest_force_left_ev_angstrom": 0.061, "structure_from_learned_potential": {"lattice_angstrom": [[11.772, 0.0, 0.0], [0.0, 11.772, 0.0], [0.0, 0.0, 11.772]], "sites_fractional": [["O", 0.4898, 0.7477, 0.645], ["O", 0.0169, 0.0449, 0.7121], ["O", 0.8482, 0.3715, 0.5808], ["Si", 0.0371, 0.6614, 0.1861], ["Ho", 0.9465, 0.1285, 0.8734], ["O", 0.5486, 0.8762, 0.2557], ["O", 0.0425, 0.0389, 0.342], ["Si", 0.3062, 0.2827, 0.3847], ["Ho", 0.4499, 0.5082, 0.3534], ["O", 0.6683, 0.8581, 0.4475], ["Ho", 0.9466, 0.8566, 0.7543], ["O", 0.3723, 0.3556, 0.2938], ["O", 0.3732, 0.6149, 0.9829], ["Ho", 0.7255, 0.4247, 0.4451], ["Ho", 0.2038, 0.7079, 0.7374], ["Ho", 0.6864, 0.0511, 0.5378], ["Si", 0.239, 0.917, 0.8685], ["O", 0.136, 0.4401, 0.6675], ["Si", 0.4016, 0.7235, 0.5416], ["O", 0.6083, 0.5997, 0.7773], ["O", 0.9946, 0.5656, 0.5156], ["O", 0.285, 0.7923, 0.5701], ["Si", 0.6675, 0.5532, 0.1746], ["Si", 0.3948, 0.6836, 0.1026], ["O", 0.2119, 0.1871, 0.6809], ["O", 0.0017, 0.0178, 0.0184], ["O", 0.7466, 0.2102, 0.7061], ["Ho", 0.8003, 0.7584, 0.3492], ["O", 0.6635, 0.6922, 0.2107], ["O", 0.0591, 0.2615, 0.2937], ["O", 0.6119, 0.5348, 0.0537], ["O", 0.8011, 0.5222, 0.1615], ["O", 0.781, 0.4203, 0.7901], ["O", 0.9516, 0.2858, 0.7659], ["O", 0.6983, 0.8729, 0.0815], ["Si", 0.1243, 0.1395, 0.289], ["Si", 0.7113, 0.9396, 0.8044], ["O", 0.1548, 0.1095, 0.1583], ["O", 0.072, 0.6094, 0.8351], ["O", 0.4148, 0.6074, 0.2092], ["O", 0.9223, 0.3361, 0.1298], ["Ho", 0.8775, 0.8767, 0.0705], ["O", 0.7541, 0.925, 0.6724], ["O", 0.4654, 0.7567, 0.4223], ["O", 0.5054, 0.7613, 0.061], ["O", 0.8709, 0.1542, 0.2531], ["Si", 0.2373, 0.158, 0.8163], ["Si", 0.3338, 0.508, 0.9027], ["O", 0.1354, 0.7088, 0.271], ["O", 0.6501, 0.2265, 0.4546], ["Si", 0.8976, 0.0399, 0.3298], ["O", 0.3324, 0.5703, 0.7774], ["O", 0.9174, 0.7266, 0.1929], ["O", 0.3534, 0.2089, 0.8713], ["O", 0.8322, 0.9568, 0.8741], ["Ho", 0.641, 0.4652, 0.8887], ["Ho", 0.4938, 0.7266, 0.8437], ["O", 0.4911, 0.9796, 0.4627], ["Ho", 0.1321, 0.8635, 0.4638], ["O", 0.4013, 0.2228, 0.4716], ["O", 0.8434, 0.0437, 0.4526], ["Si", 0.6848, 0.18, 0.8301], ["O", 0.1282, 0.1952, 0.8873], ["O", 0.1219, 0.8569, 0.8285], ["O", 0.0681, 0.7609, 0.6225], ["O", 0.2276, 0.3661, 0.4615], ["O", 0.8671, 0.7101, 0.6568], ["O", 0.5784, 0.2688, 0.8538], ["O", 0.2283, 0.9782, 0.991], ["O", 0.6325, 0.0529, 0.8176], ["Si", 0.0982, 0.1138, 0.6205], ["Si", 0.6043, 0.8069, 0.1491], ["Si", 0.54, 0.8704, 0.3946], ["Si", 0.1242, 0.004, 0.0772], ["O", 0.371, 0.5902, 0.5181], ["O", 0.0845, 0.6743, 0.0553], ["Ho", 0.3657, 0.0621, 0.5722], ["Si", 0.9637, 0.6881, 0.5587], ["O", 0.1099, 0.89, 0.154], ["Ho", 0.0739, 0.4125, 0.8323], ["O", 0.0382, 0.203, 0.5414], ["Ho", 0.309, 0.442, 0.6152], ["O", 0.2534, 0.8836, 0.3288], ["O", 0.4436, 0.4189, 0.9043], ["O", 0.0176, 0.5256, 0.2032], ["Ho", 0.681, 0.7058, 0.6317], ["Si", 0.5327, 0.2574, 0.5199], ["O", 0.3284, 0.8166, 0.8449], ["Si", 0.4448, 0.2999, 0.8281], ["O", 0.2237, 0.4393, 0.9324], ["O", 0.7791, 0.1936, 0.9245], ["O", 0.9183, 0.7477, 0.9254], ["O", 0.9516, 0.7776, 0.4509], ["O", 0.5281, 0.1539, 0.6161], ["O", 0.277, 0.0244, 0.7888], ["O", 0.8587, 0.9298, 0.2592], ["Si", 0.8323, 0.3258, 0.7081], ["O", 0.4202, 0.3331, 0.7014], ["O", 0.1762, 0.0174, 0.5541], ["O", 0.6416, 0.8267, 0.8296], ["Si", 0.2094, 0.8177, 0.2203], ["Si", 0.9201, 0.473, 0.1199], ["Ho", 0.0312, 0.3825, 0.5042], ["O", 0.2423, 0.1628, 0.3539], ["O", 0.7295, 0.6173, 0.475], ["O", 0.2975, 0.7774, 0.1244], ["Si", 0.003, 0.643, 0.9479], ["O", 0.6237, 0.4848, 0.2856], ["O", 0.8793, 0.3663, 0.3528], ["O", 0.532, 0.397, 0.5082], ["O", 0.9467, 0.5149, 0.9875], ["Si", 0.9252, 0.2802, 0.2584]]}, "structure_after_r2scan": {"lattice_angstrom": [[11.877, -0.226, 0.285], [-0.226, 11.616, -0.124], [0.285, -0.124, 11.64]], "sites_fractional": [["O", 0.4901, 0.7583, 0.6457], ["O", 0.0163, 0.0473, 0.7185], ["O", 0.8576, 0.3628, 0.5775], ["Si", 0.045, 0.6579, 0.1808], ["Ho", 0.9414, 0.1288, 0.8826], ["O", 0.5668, 0.8721, 0.2587], ["O", 0.0278, 0.0385, 0.3497], ["Si", 0.3094, 0.2708, 0.3875], ["Ho", 0.4507, 0.4812, 0.3308], ["O", 0.6723, 0.8297, 0.451], ["Ho", 0.9593, 0.8541, 0.7642], ["O", 0.3876, 0.3189, 0.2835], ["O", 0.3768, 0.6147, 0.9828], ["Ho", 0.7306, 0.4239, 0.4541], ["Ho", 0.2118, 0.7018, 0.7217], ["Ho", 0.67, 0.075, 0.5581], ["Si", 0.2424, 0.9174, 0.8616], ["O", 0.1403, 0.4431, 0.6573], ["Si", 0.3971, 0.7473, 0.548], ["O", 0.6033, 0.6012, 0.7641], ["O", 0.9886, 0.565, 0.5108], ["O", 0.3026, 0.8453, 0.5724], ["Si", 0.6767, 0.5445, 0.1706], ["Si", 0.3979, 0.6832, 0.106], ["O", 0.2033, 0.2012, 0.688], ["O", 0.0029, 0.0063, 0.0144], ["O", 0.7481, 0.2009, 0.7123], ["Ho", 0.807, 0.7428, 0.3522], ["O", 0.6761, 0.6861, 0.2059], ["O", 0.0485, 0.2653, 0.3031], ["O", 0.6169, 0.5241, 0.0533], ["O", 0.8076, 0.5127, 0.1522], ["O", 0.7793, 0.4175, 0.7869], ["O", 0.9495, 0.2848, 0.7707], ["O", 0.7104, 0.8683, 0.0732], ["Si", 0.112, 0.1421, 0.2942], ["Si", 0.7091, 0.9387, 0.804], ["O", 0.1411, 0.115, 0.1588], ["O", 0.0801, 0.6067, 0.8248], ["O", 0.4023, 0.6027, 0.2113], ["O", 0.9321, 0.3262, 0.1204], ["Ho", 0.8845, 0.8659, 0.0796], ["O", 0.7299, 0.932, 0.6646], ["O", 0.462, 0.7552, 0.4223], ["O", 0.5162, 0.7535, 0.0658], ["O", 0.8755, 0.1424, 0.2379], ["Si", 0.2312, 0.1601, 0.8169], ["Si", 0.334, 0.5062, 0.9019], ["O", 0.1396, 0.709, 0.2658], ["O", 0.6299, 0.2651, 0.5099], ["Si", 0.8851, 0.0378, 0.3308], ["O", 0.3347, 0.5685, 0.7776], ["O", 0.9263, 0.7195, 0.192], ["O", 0.3492, 0.2147, 0.8625], ["O", 0.833, 0.9581, 0.8614], ["Ho", 0.6386, 0.4739, 0.8779], ["Ho", 0.4902, 0.7262, 0.8375], ["O", 0.5147, 0.978, 0.4677], ["Ho", 0.1282, 0.875, 0.4626], ["O", 0.3848, 0.2141, 0.4886], ["O", 0.8134, 0.0649, 0.445], ["Si", 0.6847, 0.1786, 0.8425], ["O", 0.1237, 0.1921, 0.8966], ["O", 0.1284, 0.8502, 0.8244], ["O", 0.0769, 0.7583, 0.6152], ["O", 0.2404, 0.377, 0.4484], ["O", 0.8695, 0.7207, 0.6597], ["O", 0.5792, 0.2687, 0.856], ["O", 0.2299, 0.9855, 0.9847], ["O", 0.63, 0.049, 0.8359], ["Si", 0.0963, 0.1229, 0.6247], ["Si", 0.6176, 0.8004, 0.1478], ["Si", 0.5546, 0.8627, 0.3982], ["Si", 0.123, 0.0056, 0.074], ["O", 0.3207, 0.6283, 0.556], ["O", 0.0943, 0.6727, 0.0473], ["Ho", 0.3616, 0.0367, 0.5744], ["Si", 0.9648, 0.6905, 0.5574], ["O", 0.1156, 0.8907, 0.1523], ["Ho", 0.0806, 0.4085, 0.8259], ["O", 0.0386, 0.2088, 0.5459], ["Ho", 0.3176, 0.4519, 0.6085], ["O", 0.2524, 0.8933, 0.3269], ["O", 0.4438, 0.4205, 0.8946], ["O", 0.0216, 0.5202, 0.1964], ["Ho", 0.6834, 0.7243, 0.6276], ["Si", 0.4985, 0.2735, 0.5593], ["O", 0.3321, 0.8197, 0.8368], ["Si", 0.452, 0.2972, 0.8219], ["O", 0.2226, 0.4343, 0.9318], ["O", 0.7767, 0.1977, 0.9344], ["O", 0.9267, 0.7421, 0.9278], ["O", 0.9543, 0.7822, 0.4518], ["O", 0.5015, 0.1448, 0.6348], ["O", 0.2724, 0.0277, 0.7775], ["O", 0.853, 0.918, 0.2668], ["Si", 0.8364, 0.3207, 0.7072], ["O", 0.4464, 0.3384, 0.69], ["O", 0.1718, 0.0281, 0.5529], ["O", 0.6457, 0.8188, 0.8322], ["Si", 0.2136, 0.8233, 0.217], ["Si", 0.927, 0.4644, 0.1125], ["Ho", 0.0427, 0.3868, 0.502], ["O", 0.2281, 0.1601, 0.3567], ["O", 0.7409, 0.6117, 0.4809], ["O", 0.3078, 0.7838, 0.1223], ["Si", 0.0123, 0.64, 0.9423], ["O", 0.6284, 0.4782, 0.285], ["O", 0.8594, 0.3612, 0.3382], ["O", 0.4808, 0.4109, 0.5008], ["O", 0.9578, 0.5076, 0.9793], ["Si", 0.9213, 0.2746, 0.2518]]}, "run_times": ["r²SCAN and HSE06 on the channel in our DFT code, 2 runs (3 to 12 atoms): 17 to 235 s each on 16 vCPUs (AMD EPYC, Intel Xeon).", "melt, quench and vibrations of the glass with PET-MAD, 6 runs (112 atoms): 2,403 to 2,603 s each on 4 vCPUs (AMD EPYC).", "r²SCAN relaxation of the glass in our DFT code, 6 runs (112 atoms): 119 to 552 s each on 16 vCPUs (AMD EPYC, Intel Xeon).", "levels of the glass in our DFT code, once with HSE06 and twice with dielectric-dependent PBE0, 6 runs (112 atoms): 223 to 451 s each on 16 vCPUs (AMD EPYC, Intel Xeon).", "melt and quench of the film with PET-MAD, 16 runs (166 atoms): 2,408 to 3,387 s each on 4 vCPUs (AMD EPYC).", "relaxation of the sheet on the film with PET-MAD and D3, 16 runs (202 atoms): 438 to 1,472 s each on 4 vCPUs (AMD EPYC).", "r²SCAN+rVV10 relaxation of the stack in our DFT code, 16 runs (202 atoms): 120 to 511 s each on 16 vCPUs (AMD EPYC, Intel Xeon)."]}